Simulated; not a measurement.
{"formula": "La2Ta3Ge4", "space_group": "P2_1/c", "property": "relaxed structure and formation energy", "method": {"name": "r²SCAN", "program": "dft", "known_error": "On alloys and other crystals with few anions or none in our tests, it missed measured formation enthalpies by 0.05 eV per atom and volumes by 1.5% on average. Its competing phases and elements may have used any of our builds. Put on one zero, their energies agreed within 0.13 meV per atom in nine of ten, but about one magnetic run in fifty ended in another state."}, "notes": ["A learned potential took the relaxation's first steps, and DFT finished it. No distortion of lower symmetry was looked for, except any that an order of spins or orbitals brings, so the crystal may be unstable against one.", "The values with spin–orbit coupling rest on a further run, with no atom moved. All the others leave it out.", "The hull is built from a list of measured and predicted phases of these elements, in the same method. Most of those were relaxed by a learned potential and then loosely by DFT, which in a few left the potential's cell as it was.", "In our tests the cohesive energies of 22 transition metals missed by 0.4 eV per atom on average, and a compound carries its elements' errors in proportion.", "The states at the Fermi level are averaged over about 0.1 eV.", "A label such as Ta1 counts that element's sites, in the structure's order.", "The formation energy is relative to double hcp La, bcc Ta and diamond Ge.", "Our list of phases has no other structure of this formula, so none was compared."], "values": {"formation_energy_eV_per_atom": -0.585, "energy_above_hull_meV_per_atom": 70, "cohesive_energy_eV_per_atom": 5.83, "band_gap_eV": 0.0, "states_at_fermi_level_per_eV_per_atom": 0.55, "unenhanced_sommerfeld_coefficient_mJ_per_K2_per_mol_of_atoms": 1.29, "density_g_per_cm3": 10.18, "volume_Å3_per_atom": 20.13, "magnetic_order": "none", "formation_energy_with_spin_orbit_eV_per_atom": -0.59, "band_gap_with_spin_orbit_eV": 0.0, "states_at_fermi_level_with_spin_orbit_per_eV_per_atom": 0.52, "dimensions_of_bonding": 3, "is_polar": false, "nearest_neighbours_Å": {"Ta–Ge": 2.61, "La–Ge": 2.97}, "neighbours": {"La": "7 Ge at 2.97 to 3.20 Å, 3 La (1 at 3.48 and 2 at 3.81 Å) and 8 Ta at 3.48 to 3.95 Å", "Ta1": "6 Ge (2 at 2.79 and 4 at 2.83 Å), 4 Ta (2 at 3.12 and 2 at 3.17 Å) and 4 La at 3.49 Å", "Ta2": "6 Ge at 2.61 to 2.95 Å, 2 Ta at 3.12 and 3.17 Å and 6 La at 3.48 to 3.95 Å [2 more Ta at 3.80 Å]", "Ge1": "5 Ta at 2.61 to 2.83 Å, 1 Ge at 2.73 Å and 3 La (1 at 3.00, 1 at 3.06 and 1 at 3.13 Å)", "Ge2": "4 Ta at 2.68 to 2.95 Å, 1 Ge at 2.81 Å and 4 La at 2.97 to 3.20 Å"}, "lowest_mixture_of_other_formulas": [{"formula": "Ta5Ge3", "space_group": "I4/mcm", "share_of_atoms": 0.533, "formation_energy_eV_per_atom": -0.418, "structure_is_from": "our own calculations"}, {"formula": "LaGe", "space_group": "Cmcm", "share_of_atoms": 0.378, "formation_energy_eV_per_atom": -0.942, "structure_is_from": "the Materials Project"}, {"formula": "La3Ge5", "space_group": "Fdd2", "share_of_atoms": 0.089, "formation_energy_eV_per_atom": -0.855, "structure_is_from": "the Materials Project"}], "energy_above_that_mixture_meV_per_atom": 70}, "structure": {"cell": {"a": 7.31, "b": 7.283, "c": 7.218, "beta": 109.43}, "sites": [["La", "4e", 0.319, 0.1661, 0.4427], ["Ta", "2a", 0, 0, 0], ["Ta", "4e", 0.2364, 0.6685, 0.2522], ["Ge", "4e", 0.0042, 0.1339, 0.6338], ["Ge", "4e", 0.4019, 0.5483, 0.6301]], "relaxed_in": "r²SCAN", "before_relaxation": {"source": "a guess, made by putting other elements into a known structure and scaling its cell", "space_group": "P2_1/c", "cell": {"a": 7.348, "b": 7.346, "c": 7.224, "beta": 109.54}, "sites": [["La", "4e", 0.3137, 0.1707, 0.4425], ["Ta", "2a", 0, 0, 0], ["Ta", "4e", 0.2442, 0.674, 0.2538], ["Ge", "4e", 0.0092, 0.1319, 0.6346], ["Ge", "4e", 0.4146, 0.5376, 0.6433]]}}, "notes_on_the_results": {"notes": ["No lower state came from starting with parallel or opposed spins."]}, "run_times": {"relaxation_and_ground_state": ["The learned potential PET-MAD, first guess at the structure, which DFT may not use (18 atoms): 8 s on 4 vCPUs (AMD EPYC).", "r²SCAN single point (18 atoms, 36 k-points, spin-polarised): 51 s on 4 vCPUs (Intel Xeon).", "r²SCAN single point, 12 runs: from 7 s (18 atoms, 96 k-points, light settings) to 65 s (18 atoms, 96 k-points, spin-polarised, light settings) on 16 vCPUs (Intel Xeon), summing to 6.2 min.", "r²SCAN relaxation (18 atoms, 120 k-points, 5 steps): 27 s on 16 vCPUs (Intel Xeon).", "r²SCAN single point with band energies (18 atoms, 150 k-points, bands at 199 k-points): 43 s on 16 vCPUs (Intel Xeon).", "r²SCAN single point with density of states (18 atoms, 48 k-points, 384-point k-mesh for the density of states): 21 s on 16 vCPUs (Intel Xeon).", "r²SCAN+SOC single point with density of states (18 atoms, 48 k-points, 384-point k-mesh for the density of states): 3.6 min on 16 vCPUs (Intel Xeon).", "Together these used 3.1 vCPU-hours."]}}